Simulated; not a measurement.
{"film": "amorphous Ga–Zn oxide (Ga:Zn = 1:2)", "defect": "one added H", "method": "Plane-wave PAW DFT in VASP 6.6.1, with the potentials In_d, Ga_d_GW, Zn, O and H, at 450 eV, in a periodic amorphous cell of about 72 metal atoms, made self-consistent at the one k-point (¼, ¼, ¼). Each run begins with a rough one in PBEsol, which in a charged cell gives a BRMIX warning, as it starts from neutral atoms. Every run is a single point at a structure that r²SCAN relaxed in our DFT code, in a cell that a learned potential had quenched. A defect's structure is a minimum from a search about one site. It needn't be the lowest there, nor its charge the stable one. The cell has one defect for about 100 O, and a uniform background cancels any charge. Its O are matched to the perfect film's by the least movement, which also names any vacant site, and a distance from the defect is from the nearest of that site and its H. r²SCAN and LAK are meta-GGAs, and HSE06 is a screened hybrid. A shift is a core electron's binding energy, as XPS sees it, less its element's mean in the perfect cell. An initial-state shift has no hole, and is that of the depth of r²SCAN's 1s level, for the metals too. A shift with the hole comes from the cost in total energy of taking an electron from one atom's O 1s, In 3d, Ga 2p or Zn 2p shell and out of the cell, while the valence electrons relax, without spin, and the atoms and the other core electrons are held. That cost less the 1s level's depth is set against its mean over eight O, or two atoms of that metal, drawn at random from the perfect cell, and the difference is added to the initial-state shift. A defect's cell is aligned with the perfect one on the levels of the half of the atoms that lie furthest from the defect. The atoms described are any hydroxyl's O, the nearest metal to any H on metal and, where electrons are trapped, the nearby metal or pair of metals whose spheres gain most s electrons in r²SCAN. Beside an H, those must also match the metals that hold the electrons in our DFT code. If that leaves no O or no metal, the most changed one is added, which is that within 4 Å whose 1s level the defect moves most, up or down. In, Ga and Zn count as bonded to O within 2.65, 2.35 and 2.5 Å, and to H within 2.45, 2.2 and 2.25, and H to O within 1.3.", "film's_making": "The film is modelled by 7 cubic, periodic and stoichiometric cells of 156 atoms, with no surface and no hydrogen of their own. A learned potential cooled each from a melt, at 30 K/ps from 1,900 to 700 K, at no pressure. Most compositions were cooled more slowly, but those like this one then tend to crystallise. 1 more of this film's cells was dropped for beginning to crystallise. r²SCAN relaxed the cells to zero pressure, though a cube keeps a shear stress of about 1 GPa, and aged them: it put a vacancy (neutral, and +2) or a proton at each O, or a hydride beside each metal atom, relaxed, undid that and relaxed again, and kept any form that was over 0.04 eV lower with no O–O or metal–metal bond. A wider search can still find lower ones. A sputtered or ALD film isn't made so, and its structure may differ.", "known_errors": "An initial-state shift can have the wrong sign beside a defect: in our first 450 or so defects, r²SCAN's hole added 0.4 to 1.0 eV at a hydroxyl, and took 0.3 to 1.0 eV from a metal with trapped electrons, 0.2 ± 0.1 from a hydride's metal and 0.1 ± 0.2 from an O beside a vacancy. Beside a charged defect that was alone, with no free carriers, the shifts would be roughly 0.2 eV higher for each positive charge and lower for each negative one, which can be 100% of them, and that isn't added. The few drawn atoms leave the zero of the shifts with a hole unsure by about 0.04 eV, or 8% of a shift of 0.5 eV. In five defects' cells, a cutoff of 600 eV or four k-points moved r²SCAN's shifts by at most 0.01 eV, or 2% of their mean size. Between gases, such shifts were within about 5% of those of PySCF with all electrons, though each metal had only two or three gases. No larger cell was tried, and no second code has repeated a film.", "lab_check": "Against hydroxyls' measured O 1s shifts in eight crystalline hydroxides and oxyhydroxides, r²SCAN's were 14% (0.16 eV) off on average, mostly too small, which passes our bar of 25%. LAK's and HSE06's were 12% off. In amorphous InGaZnO₄, ZnGa₂O₄ and ZnAl₂O₄, seven separations of O 1s from a metal's line, less the same in that metal's own oxide, were 92% (0.23 eV) off in r²SCAN, which misses that bar, though the sources themselves scatter by 0.1 to 0.3 eV. The shifts of metal–metal bonds in GaSe and InSe had the right sign and were 33% too small, but are too few for a test. No shift at a vacancy or a hydride was checked.", "series": "XPS shifts: added H atoms in amorphous Ga–Zn oxide (Ga:Zn = 1:2)", "cell": {"name": "cell 4, site 75, from a later search", "atoms_with_no_defect": "Ga24 Zn48 O84", "side_Å": 12.56, "film's_density_g/cm³": 5.14}, "charge": "−1", "hydrogen_is": "H on metal", "atoms_within_4_Å_of_the_defect_or_described_below,_by_their_numbers_in_this_cell,_xyz_in_Å": "H 156: 0.00 0.00 0.00; Zn 51: 1.61 -0.54 0.06; Ga 10: -0.87 0.90 -1.18; O 131: -1.17 -0.74 -2.07; O 75: 0.52 2.32 -0.90; O 90: -0.35 1.88 1.79; Ga 6: 1.20 2.26 0.88; Zn 38: -0.77 -2.14 1.55; O 118: 1.32 -2.16 1.17; O 123: -2.47 1.33 -0.32; O 143: 2.53 0.98 0.82; O 88: 2.13 -1.05 -1.73; Zn 45: 0.54 -1.44 -2.67; O 114: -2.46 -1.81 0.65; Ga 18: -2.03 2.42 1.12; Zn 60: 0.11 0.57 3.33; Zn 44: -2.53 -1.88 -1.29; O 92: -0.43 -3.30 -0.85; O 129: -0.43 -1.35 3.27; O 72: -1.56 1.76 -2.79; Ga 2: 1.19 -3.52 -0.08", "about_this_form": ["The perfect film here is a lower form of the cell, to which the search for this defect led, though the drawn atoms are the first form's.", "This form came from a search for H on metal, which usually isn't the lowest at this charge: in r²SCAN a hydroxyl beside a metal–metal bond is often lower."], "atoms": [{"line": "O 1s of atom 72", "is": "the most changed O within 4 Å", "neighbours_(and_how_many_O_each_metal_has)": "Zn at 1.94 Å (4 O), Ga at 1.95 Å (4 O), Zn at 1.99 Å (4 O), Zn at 2.06 Å (5 O)", "from_the_defect_Å": 3.65, "in_the_perfect_film": "Ga at 1.85 Å (4 O), Zn at 1.93 Å (4 O), Zn at 1.96 Å (4 O), Zn at 2.19 Å (5 O)", "moved_from_there_Å": 0.29, "initial-state_shift_in_r²SCAN_eV": -0.3, "of_which_the_change_from_the_perfect_film_eV": -0.43, "shift_with_the_hole_eV": {"r²SCAN": -0.34, "LAK": -0.35, "HSE06": -0.34}}, {"line": "Zn 2p of atom 51", "is": "the nearest metal to an H on metal", "neighbours": "O at 1.93, 1.93 and 1.99 Å; H at 1.70 Å; nearest metal Ga at 2.95 Å", "from_the_defect_Å": 1.7, "in_the_perfect_film": "O at 1.87, 1.89 and 1.93 Å; nearest metal Ga at 2.98 Å", "moved_from_there_Å": 0.4, "initial-state_shift_in_r²SCAN_eV": 0.39, "of_which_the_change_from_the_perfect_film_eV": -0.35, "shift_with_the_hole_eV": {"r²SCAN": 0.14, "LAK": 0.11, "HSE06": 0.15}}], "other_atoms_within_4_Å": {"columns": "the atom (and its neighbours), its distance from the defect in Å, its initial-state shift in r²SCAN, and the change in that from the perfect film, in eV", "rows": ["Ga 10 (4 O and 1 H, was 4 O) 1.72 0.20 0.11", "O 131 (GaZn3, was GaZn2) 2.49 -0.21 0.01", "O 75 (Ga3) 2.55 0.54 -0.26", "O 90 (Ga2Zn) 2.62 -0.01 -0.11", "Ga 6 (4 O) 2.70 0.20 -0.08", "Zn 38 (4 O) 2.75 -0.11 0.17", "O 118 (GaZn3) 2.79 0.37 -0.20", "O 123 (Ga2Zn) 2.82 -0.17 -0.18", "O 143 (GaZn2) 2.83 0.22 -0.01", "O 88 (GaZn2) 2.94 -0.02 0.05", "Zn 45 (4 O) 3.08 0.00 0.11", "O 114 (GaZn2) 3.13 -0.13 0.21", "Ga 18 (4 O) 3.35 -0.11 0.08", "Zn 60 (4 O) 3.38 -0.42 0.00", "Zn 44 (4 O) 3.40 -0.31 0.05", "O 92 (GaZn2) 3.43 -0.27 -0.04", "O 129 (GaZn2) 3.56 -0.24 0.07", "Ga 2 (4 O) 3.71 -0.07 -0.07"]}, "initial-state_shifts_in_r²SCAN_of_the_cell's_84_O": {"mean_change_from_the_perfect_film_of_the_11_within_4_Å_eV": -0.08, "greatest_eV": {"here": 0.68, "at_the_same_sites_in_the_perfect_film": 0.8}, "number_over_+0.8_eV": {"here": 0, "at_the_same_sites_in_the_perfect_film": 1}}, "rough_addition_to_the_shifts_beside_the_defect_if_it_were_alone,_with_no_background_or_free_carriers,_as_a_point_charge_in_the_film's_calculated_static_permittivity_eV": -0.25, "mean_seconds_for_one_hole_on_16_vCPUs,_with_the_last_two_starting_from_r²SCAN's_orbitals": {"the start in PBEsol": 244, "r²SCAN": 325, "LAK": 322, "HSE06": 2496}, "run_times": ["r²SCAN ground state, with core levels and field gradients, in VASP, 2 runs (156 to 157 atoms): 558 to 572 s each on 16 vCPUs (AMD EPYC, Intel Xeon).", "single points with a core hole in r²SCAN, then LAK, then HSE06, in VASP, 2 runs (157 atoms): 3,037 to 3,743 s each on 16 vCPUs (AMD EPYC, Intel Xeon).", "LAK ground state, with core levels and field gradients, in VASP (157 atoms): 1,136 s on 16 vCPUs (AMD EPYC).", "HSE06 ground state, with core levels and field gradients, in VASP (157 atoms): 2,501 s on 16 vCPUs (Intel Xeon)."]}